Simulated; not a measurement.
{"formula": "V2O3F3", "space_group": "P1", "property": "Bader charges", "method": {"name": "r²SCAN+U (U = 1 eV on V), with Bader's analysis of the density", "program": "our DFT code", "known_error": "In our tests on over 100 crystals, our DFT code's and VASP's mean charges of an element differed by 0.01 e in the median, and by about 0.3 e at most, in perchlorates, where our DFT code's match a calculation with all the electrons."}, "notes": ["Sites are numbered by element in the order of the structure's list, and are given only where an element's atoms differ by 0.05 e or more.", "A Bader charge is not an oxidation state: in a salt it's usually smaller, and in an alloy it also counts how the atoms share the space.", "Our own script averages the atoms' charges, and gives any maximum of the density on a bond between two like atoms of a non-metal or metalloid to those atoms.", "The remaining notes are on the crystal's structure and ground state.", "Another structure of this formula is level with the crystal within the error of learned potentials' estimate, and it wasn't calculated. The estimate rests on a structure that a learned potential relaxed, and DFT didn't.", "r²SCAN+U can choose the wrong magnetic order, or give one to a crystal that really has none.", "A U can give moments to a compound with one d electron that really has none, as it does the metal SrVO₃, and VO₂, whose ions really pair."], "structure": {"cell": {"a": 5.119, "b": 5.248, "c": 12.581, "alpha": 88.72, "beta": 90, "gamma": 61.38}, "sites": [["V", "1a", 0, 0, 0], ["V", "1a", 0.04, 0.9098, 0.4892], ["V", "1a", 0.3174, 0.3083, 0.6552], ["V", "1a", 0.3402, 0.3004, 0.1614], ["V", "1a", 0.641, 0.678, 0.8205], ["V", "1a", 0.7172, 0.5924, 0.3279], ["O", "1a", 0.0875, 0.439, 0.2547], ["O", "1a", 0.1673, 0.0968, 0.0905], ["O", "1a", 0.2781, 0.6387, 0.5655], ["O", "1a", 0.4175, 0.7632, 0.9202], ["O", "1a", 0.465, 0.9462, 0.7325], ["O", "1a", 0.657, 0.1439, 0.0402], ["O", "1a", 0.7862, 0.3059, 0.3977], ["O", "1a", 0.8512, 0.7709, 0.4291], ["O", "1a", 0.9949, 0.4732, 0.7076], ["F", "1a", 0.1211, 0.6199, 0.0575], ["F", "1a", 0.234, 0.1551, 0.5317], ["F", "1a", 0.3019, 0.8379, 0.3706], ["F", "1a", 0.5303, 0.4121, 0.7612], ["F", "1a", 0.5577, 0.5035, 0.201], ["F", "1a", 0.6203, 0.9645, 0.2356], ["F", "1a", 0.7651, 0.1098, 0.5915], ["F", "1a", 0.8975, 0.8073, 0.8717], ["F", "1a", 0.9504, 0.2814, 0.8982]], "relaxed_in": "r²SCAN+U (U = 1 eV on V)", "starting_structure": "a calculated one from the Alexandria database"}, "values": {"mean_charges_e": {"V": 2.35, "O": -0.87, "F": -0.7}, "charges_of_unlike_sites_e": {"V1": 2.41, "V2": 2.42, "V3": 2.26, "V4": 2.3, "V5": 2.41, "V6": 2.28, "O1": -0.9, "O2": -0.89, "O3": -0.88, "O4": -0.83, "O5": -0.9, "O6": -0.86, "O7": -0.84, "O8": -0.89, "O9": -0.84}, "mean_basin_volumes_Å3": {"V": 6.7, "O": 14.6, "F": 13.5}}, "ground_state": {"method": "r²SCAN+U", "program": "our DFT code", "energy_above_hull_meV_per_atom": 8, "magnetic_order": "antiferromagnetic"}, "run_times": {"this_property": ["Our DFT code, r²SCAN+U single point with Bader charges (48 atoms, 96 k-points, spin-polarised): 5.9 min on 16 vCPUs (Intel Xeon)."]}}